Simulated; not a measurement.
{"material": "amorphous Ta₆₀Nb₃₃Zr₇ oxide", "nominal_atomic_percent": {"Nb": 9.52, "O": 71.14, "Ta": 17.32, "Zr": 2.02}, "how_its_cells_were_made": "The learned potential PET-MAD-S 1.6 cooled 6 melts of about 102 atoms (starting temperature 4000 to 4500 K) at 87 to 99 K/ps, with its pressure corrected to DFT's, to 45% of their starting temperature, and then to 300 K in a few ps. VASP, in r²SCAN+rVV10 without spin, then relaxed each glass's atoms and volume at 0 K. Springs kept the hot anions from pairing. So fast a quench leaves more disorder than a real glass has, and the composition may really crystallise or unmix.", "cell": "Number 4 of 6. One cell's values scatter about the glass's.", "atoms_in_the_cell": {"Nb": 10, "O": 74, "Ta": 18, "Zr": 2}, "structure": {"method": "A learned potential's quench, last relaxed in r²SCAN+rVV10 by our DFT code.", "cubic_cell_side_angstrom": 11.36, "positions_angstrom": {"Nb": [[6.68, 5.08, 3.91], [5.02, 3.17, 9.77], [9.74, 2.34, 6.86], [3.01, 9.0, 2.48], [2.57, 9.68, 6.07], [8.49, 9.28, 11.31], [1.72, 1.34, 9.86], [0.92, 3.07, 1.83], [11.09, 11.09, 8.08], [4.32, 3.94, 1.94]], "O": [[10.8, 0.56, 6.37], [6.31, 3.14, 8.37], [2.58, 7.0, 3.13], [4.0, 8.45, 6.2], [8.2, 6.6, 8.65], [6.03, 1.52, 10.17], [0.23, 6.28, 2.33], [10.03, 9.48, 0.93], [0.26, 0.11, 4.09], [2.24, 6.47, 10.48], [8.39, 4.27, 3.26], [1.04, 4.65, 0.48], [6.27, 6.58, 4.96], [1.36, 8.26, 5.76], [4.88, 8.1, 2.55], [1.17, 5.46, 4.94], [3.38, 4.38, 9.88], [1.01, 8.92, 2.91], [8.02, 1.38, 6.37], [3.7, 10.8, 7.37], [9.99, 2.19, 4.57], [6.29, 0.47, 1.49], [8.33, 4.59, 10.09], [7.48, 1.72, 3.51], [3.25, 0.42, 10.7], [10.91, 5.75, 9.79], [7.36, 9.4, 9.62], [0.39, 0.08, 9.98], [1.3, 2.48, 3.58], [10.9, 1.47, 1.89], [4.34, 7.0, 8.51], [10.56, 3.82, 2.4], [9.57, 5.81, 0.86], [3.79, 5.55, 0.87], [8.02, 6.83, 2.97], [4.23, 10.34, 1.69], [0.92, 3.07, 9.73], [1.74, 1.97, 0.55], [10.17, 9.02, 3.9], [2.46, 4.3, 2.42], [6.88, 3.73, 5.27], [5.74, 5.06, 9.85], [1.75, 10.91, 1.76], [8.84, 4.0, 7.29], [3.04, 9.79, 4.21], [2.34, 8.08, 0.91], [3.83, 2.03, 2.16], [5.03, 1.77, 6.32], [6.53, 8.29, 7.33], [3.79, 5.62, 6.17], [7.18, 9.34, 1.52], [7.81, 7.36, 0.15], [8.33, 2.51, 1.06], [5.97, 0.14, 4.42], [5.22, 3.3, 0.38], [2.55, 2.82, 6.0], [9.55, 8.18, 9.93], [1.52, 1.15, 7.99], [1.07, 10.01, 7.49], [7.45, 9.39, 4.09], [8.41, 11.25, 11.09], [1.55, 5.17, 7.92], [6.04, 5.55, 2.06], [5.23, 7.44, 11.3], [9.99, 1.58, 8.47], [10.05, 6.47, 4.39], [2.25, 0.39, 5.63], [0.08, 3.06, 6.37], [9.01, 0.06, 2.78], [3.66, 2.12, 8.81], [9.56, 10.01, 8.08], [8.89, 8.12, 6.34], [5.09, 3.96, 3.64], [6.27, 5.58, 7.28]], "Ta": [[9.32, 2.19, 2.82], [0.77, 1.57, 5.15], [4.23, 6.24, 10.19], [7.15, 10.99, 3.04], [9.18, 6.26, 10.42], [8.73, 8.09, 4.51], [8.25, 8.53, 8.24], [3.24, 0.49, 1.21], [1.25, 4.92, 9.79], [7.44, 4.67, 8.35], [7.28, 1.27, 0.16], [9.72, 5.59, 2.67], [6.27, 7.47, 1.53], [2.21, 4.7, 6.22], [3.39, 1.23, 7.07], [2.03, 6.25, 1.38], [6.62, 1.83, 5.3], [5.21, 7.08, 6.72]], "Zr": [[0.65, 7.35, 4.18], [11.1, 10.5, 2.49]]}}, "density": {"method": "The volume that VASP's r²SCAN+rVV10 gave after the learned potential's quench.", "known_error": "It was 4% from the measured density (root mean square) in 45 oxide glasses and dense films.", "g_per_cm3": 6.29}, "thermal_conductivity": {"method": "Calculated by the harmonic theory of Allen and Feldman, in r²SCAN+rVV10 without spin, by our plane-wave PAW DFT code. That relaxed the cell's atoms again at its volume, to 0.003 eV/Å, and found its force constants by perturbation theory, at 500 eV and Γ. They were interpolated to 4×4×4 wavevectors, with the long-ranged forces of the Born charges. A mode's diffusivity sums its couplings to the others by the heat flux, and we gave that sum's delta function a Gaussian's standard deviation of 1.1 meV, which is four spacings of the lower half of the modes. The modes have Bose–Einstein statistics, and the structure is frozen at every temperature. Anharmonicity, the long free paths of sound waves, any electrons' heat and a film's interfaces are left out.", "known_error": "It usually reads low, and it failed its check on films. For about 55 bulk oxide glasses at room temperature, it gave a median 0.8 of the measured value, and 0.65 to 1.1 for eight in ten. About a quarter of those were measured as diffusivities, which we multiplied by our own heat capacities. For 19 oxide and nitride films the median was 0.8 too, but that range was 0.5 to 1.6, and it predicted the changes between one laboratory's films no better than assuming none. In–Zn and In–Ga–Zn oxides read 0.45 to 0.75, and no oxide of Hf or Zr could be checked. Other temperatures are nearly unchecked, and the cold values can be much lower still, as Si₃N₄'s was at 100 K.", "at_300_k_w_per_m_k": 0.668, "along_x_y_and_z_at_300_k_w_per_m_k": [0.68, 0.674, 0.651], "by_temperature_w_per_m_k": {"100 K": 0.34, "150 K": 0.463, "200 K": 0.553, "250 K": 0.619, "300 K": 0.668, "400 K": 0.733, "500 K": 0.771, "600 K": 0.795}}, "dielectric_response": {"method": "Perturbation theory in r²SCAN+rVV10 by our DFT code, on a shifted 2×2×2 mesh, with the ions' part from the harmonic modes at Γ. One soft mode can dominate that part in a cell.", "known_error": "These weren't themselves checked against measurements. In 356 oxide cells both constants were a median 2% above those of a method in VASP, whose static constant erred by about 25% against measured oxides. That one was 1.6 to 1.8 times too high for five of nine films with much La or Zr, and only 0.4 to 0.6 of the four highest measured constants, those of Nb₂O₅, SrTa₂O₆, LaLuO₃ and a bismuth borate.", "electronic_dielectric_constant": 4.4, "static_dielectric_constant": 20.5, "mean_born_charges_e": {"Nb": 6.14, "O": -2.48, "Ta": 6.16, "Zr": 5.66}}, "run_times": ["r²SCAN+rVV10 relaxation, perturbation theory with a field and Allen–Feldman sums in our DFT code (104 atoms): 796 s on 16 vCPUs (AMD EPYC)."]}